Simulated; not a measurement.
{"formula": "Mg2CdSe3", "space_group": "Cc", "property": "point defect", "of": {"defect": "Li on Cd's site"}, "method": {"name": "DD-RSH-CAM supercell at one k-point, with the atoms held where r²SCAN+rVV10 left them after a search in PBEsol, and corrected for its size", "program": "VASP 6.6.1, with our DFT code for the band gap and the permittivities, and pydefect 0.10.1 for the correction", "known_error": "Four deep acceptors' levels were 0.4 to 1.2 eV deeper than measured."}, "notes": ["Charges from +1 to −1 were calculated, in a supercell of 48 atoms whose images lie 11.2 Å apart. There, at one mean-value k-point, away from Γ, VASP relaxed nine defect structures with PBEsol, and then, with r²SCAN+rVV10, the best at each charge that the defect held. A relaxation stops, often at its first step in the second functional, once it is predicted to gain under 4 meV more in the first or 8 meV in the second, and that gain is counted. One that runs out of steps may have up to 50 meV left. The size correction (after Kumagai and Oba) uses a static permittivity of 7.5.", "This Li has no valence electron left to give once the defect's charge is −1, so at +1 the further holes are on the host's atoms. Only the nearest neighbours are listed, so longer bonds may be left out.", "The remaining notes are on the crystal's structure and ground state.", "The gap in r²SCAN+rVV10 is typically 20 to 30% too narrow, by our tests."], "caution": "Some of these results are doubtful; see the notes after them.", "values": {"host_band_gap_eV": 3.67, "stable_charges": [1, -1], "further_charges_may_be_stable": true, "transition_levels": [{"charges": "+1/-1", "above_valence_band_eV": 0.94, "below_conduction_band_eV": 2.73}]}, "structure": {"cell": {"a": 7.327, "b": 12.691, "c": 7.33, "beta": 109.48}, "sites": [["Mg", "4a", 0, 0.0828, 0], ["Mg", "4a", 0.0017, 0.2488, 0.5], ["Cd", "4a", 0.0019, 0.415, 0.001], ["Se", "4a", 0.3707, 0.0874, 0.1184], ["Se", "4a", 0.373, 0.2552, 0.6287], ["Se", "4a", 0.385, 0.4168, 0.129]], "relaxed_in": "r²SCAN+rVV10", "starting_structure": "a calculated one from the Alexandria database"}, "ground_state": {"method": "r²SCAN+rVV10", "program": "our DFT code", "energy_above_hull_meV_per_atom": 17, "magnetic_order": "none"}, "notes_on_the_results": {"notes": ["VASP then ran DD-RSH-CAM on three of the defect's structures and on the perfect cell, with the atoms held. Those are the states that were stable in r²SCAN or might become so, and the hybrid hasn't tested any other charge. The valence-band top is the perfect cell's highest level, moved by r²SCAN's step from its k-point to the true top, and the gap of 3.7 eV is DD-RSH-CAM's by our DFT code. DD-RSH-CAM's share of exact exchange falls from 100% at short range to 21% at long range, which is the inverse of the crystal's electronic permittivity, and is half way between at 0.4 Å.", "As the Fermi level rises through the gap, the defect's charge goes from +1 to −1. (+1/−1) lies 0.94 eV above the valence-band top and 2.73 eV below the conduction-band bottom. It takes more than one electron at once (negative U), and there the charge 0 lies 0.15 eV higher.", "Counting from the valence-band top, the study from r²SCAN+rVV10's energies, in HSE06's gap of 2.9 eV, has (0/−1) at 0.80 eV. That puts (0/−1) 2.09 eV below HSE06's conduction-band bottom. That study's energy at a charge of 0 isn't plain r²SCAN's, whose self-interaction tends to spread a carrier. The trapped hole's energy is taken from its orbital, as calculated in the same structure without that carrier.", "At a charge of −1, it has 4 Se at 2.56 Å, where Cd had 4 Se at 2.65 Å. At a charge of +1, it has 4 Se at 2.44 to 2.59 Å, where Cd had 4 Se at 2.65 Å, and lies 0.5 Å off the site, and 2 Se atoms have moved 0.9 to 1.0 Å off their sites, and two Se have formed a bond of 2.43 Å.", "With self-interaction taken out, the study in r²SCAN traps a hole 0.80 eV from the valence-band top, at a charge of 0. Methods can differ by half an eV or more on such a carrier, even on one structure.", "No starting structure put a second hole into the first one's distortion, so a state with two may lie lower than any here, which would deepen its level or add one."]}, "run_times": {"this_property": ["Our DFT code, r²SCAN DFPT permittivity and Born charges with their ground state (12 atoms, 60 k-points, further k-points of its own for the field's response): 6.3 min on 4 vCPUs (Intel Xeon Platinum 8259CL).", "Our DFT code, RPA@r²SCAN dielectric matrix at one q-point with its ground state (12 atoms, 3 k-points, 1,340 empty bands, 150 eV screening cutoff): 58 s on 16 vCPUs (AMD EPYC).", "Our DFT code, DD-RSH-CAM single point (12 atoms, 36 k-points): 2.0 min on 16 vCPUs (AMD EPYC).", "Our DFT code, DD-RSH-CAM's screened stand-in single point with band energies (12 atoms, 36 k-points, bands at 1 k-point): 3.0 min on 16 vCPUs (AMD EPYC).", "Our DFT code, r²SCAN single point, 2 runs (12 atoms): 19 s (36 k-points) and 56 s (5×5×5 k-mesh) on 4 vCPUs (Intel Xeon).", "Our DFT code, r²SCAN single point with band energies, 2 runs (12 atoms, 36 k-points): 28 s (bands at 13 k-points) and 73 s (bands at 78 k-points) on 4 vCPUs (Intel Xeon).", "Our DFT code, HSE06 single point with band energies (12 atoms, 36 k-points, bands at 1 k-point): 2.1 min on 16 vCPUs (AMD EPYC).", "Our DFT code, r²SCAN single point with band energies (12 atoms, 4×4×4 k-mesh, bands at 4 k-points): 20 s on 4 vCPUs (AMD EPYC).", "Our DFT code, r²SCAN DFPT Γ-point phonons, permittivity and Born charges with their ground state (12 atoms, 60 k-points, further k-points of its own for the field's response): 1.8 min on 16 vCPUs (AMD EPYC).", "pydefect, finite-size charge corrections, 15 runs: 2 to 3 s each on 4 vCPUs (AMD EPYC), summing to 37 s.", "Its runs, timed or not, include those on the perfect crystal, and the semilocal search for the defect's structures."]}}